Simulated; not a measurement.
{"material": "amorphous SiO₂/largely crystalline HfO₂ with an oxide layer of 50% La and 50% Lu, at 3.6×10¹⁴ cations/cm²", "family": "thinner and thicker dipole layers between amorphous silica and largely crystalline hafnia", "design": {"dopant": "Lu", "codopant": "La", "share": 50, "cations": 4}, "added_cations_1e14_per_cm2": {"La": 1.81, "Lu": 1.81}, "method": "Learned potentials made this structure. NEP89 quenched the two films, and PET-MAD relaxed them, and then, with every mass set to 25 u, melted the middle of the stack at 5000 K, held it at 3200 K for 4.5 ps, cooled it to 1400 K in 9 ps and then to 100 K, and relaxed it. r²SCAN at 500 eV (PAW, Γ point, dipole correction) then relaxed it for up to 12 steps, towards 0.12 eV/Å. Atoms tagged 0 stayed where the potentials put them, and those tagged 2 moved as one body. The undoped stacks' and crystalline oxides' values were calculated beforehand in the DFT code, with the same PAW files. A threshold shift is the vacuum step of a blank, which is the same stack with a layer of HfO₂, less this stack's. The blank's layer has as many cations as this one. What HSE06 adds to the blank is taken from a blank with eight. No cell was tested for whether bonds still join the silica to the hafnia.", "check_against_measurements": "At this dose the method failed its check. With La, Al and Y, mean shifts from the blank were 0.165 V off, where predicting no shift gives 0.166, though the three came out in the measured order. From the stack with no layer, which wasn't the check's zero, they were 0.05 V off. The measured values were interpolated or scaled from other doses, and the other elements and quantities are unchecked at this one. Measured with La alone, in other stacks: −55 mV for each 10¹⁴/cm² (Suarez-Segovia et al., IEEE Electron Device Letters), and −0.35 V from a cap of unknown dose (Sato et al., VLSI Symposium 2008). No measured shift was compared for Lu.", "limits": "There is no silicon channel, gate metal or fixed charge, and the layer was put at the interface by hand. The potentials have no explicit long-range electrostatics. PET-MAD's energies favour large dipoles more than r²SCAN's do, so it probably exaggerates differences between layers. The slab's free faces can set its gap. The melt's height is fixed by an assumed volume for each oxide, which the added thickness mostly repeats.", "note": "This is one small glass. Its step scatters from glass to glass by 0.6 to 1.2 V, depending on the layer, so only the mean of many is a prediction. A state's shares are as the DFT code divides it among the atoms, and another division would give other shares.", "zero_of_the_shifts": "The blank only adds HfO₂ to HfO₂, which should shift nothing, yet its vacuum step lies 0.21 ± 0.05 V from that of the stack with no layer, for an unknown cause. So the zero of these shifts is unsure by about that much, and those from the blank were mostly more negative than the measured ones.", "threshold_shift_of_all_cells_V": {"mean": -0.319, "standard_error": 0.07, "cells": 128, "mean_from_the_stack_with_no_layer": -0.106}, "r2SCAN": {"vacuum_step_hafnia_less_silica_eV": -0.754, "slab_gap_eV": 4.475, "highest_filled_state_shares": {"Si": 0.0, "O": 0.95, "Hf": 0.04, "La": 0.0, "Lu": 0.0}, "lowest_empty_state_shares": {"Si": 0.01, "O": 0.19, "Hf": 0.04, "La": 0.75, "Lu": 0.01}, "threshold_shift_V": -0.805, "largest_force_left_eV_per_angstrom": 0.02, "dopants": {"La": {"effective_coordination_number": 4.57, "oxygen_bond_angstrom": 2.417, "share_of_its_oxygens_on_Si": 0.62, "share_of_its_oxygens_on_Hf": 0.5}, "Lu": {"effective_coordination_number": 5.43, "oxygen_bond_angstrom": 2.199, "share_of_its_oxygens_on_Si": 0.27, "share_of_its_oxygens_on_Hf": 0.73}}, "Si_O_Si_bridges": 41, "oxygens_on_one_Si": 14, "O_O_bonds": 0}, "structure_from_the_learned_potentials": {"cell_angstrom": [10.5, 10.5, 28.0], "elements": "Si O Si O Si O Si Si O O O Si O Si O O O Si O O O O Si O Si O O O O Si O O O O O O Si Si Si Si Si O O O O O Si O O O O O O O O O Si O O O Si Si O O O Si O Si O O Si Si O O Hf Hf O O Hf O Hf O O O O Hf Hf O Hf O Hf O O Hf O O O O O Hf O Hf O O O O Hf O O O O Hf O O Hf O O Hf Hf O O Hf O Hf Hf O Hf O O O Hf O O O Hf O O O O O O Hf Hf O La Lu O O O Lu La O O O", "tags": "0101000011111101111111011001100100101110100001111000001000010100110100101212211221211221122211122111212111112212111122111222121212212212221212221111111111", "positions_angstrom": [[3.743, 9.258, 7.277], [2.379, 2.967, 13.179], [0.996, 9.025, 6.435], [3.229, 2.224, 10.707], [5.669, 6.847, 7.443], [3.729, 0.395, 7.49], [1.188, 6.043, 6.116], [9.689, 3.949, 5.884], [8.801, 0.278, 10.5], [6.942, 5.885, 17.377], [7.378, 5.936, 10.916], [8.663, 1.4, 9.366], [3.9, 1.005, 12.97], [1.883, 5.386, 10.362], [6.398, 7.084, 8.868], [4.251, 6.615, 16.806], [1.945, 1.519, 18.77], [7.186, 5.815, 12.511], [0.487, 4.659, 9.859], [9.906, 9.396, 12.306], [7.391, 4.133, 12.558], [1.894, 5.299, 11.969], [3.985, 4.706, 6.237], [6.713, 1.835, 12.417], [2.73, 1.717, 12.146], [5.349, 4.508, 5.312], [6.988, 3.467, 7.145], [8.258, 2.753, 10.292], [1.343, 0.868, 12.085], [10.188, 5.199, 8.55], [9.614, 4.097, 7.512], [1.83, 8.902, 12.919], [8.946, 6.193, 8.835], [3.477, 3.138, 6.476], [1.732, 6.952, 9.934], [4.702, 2.614, 8.557], [1.971, 4.578, 13.408], [6.925, 4.586, 16.447], [4.194, 3.291, 9.938], [4.295, 1.884, 7.173], [7.01, 3.011, 11.336], [2.595, 9.152, 6.128], [4.532, 5.652, 7.488], [8.241, 4.316, 5.179], [0.747, 9.041, 8.046], [3.242, 4.626, 9.824], [2.245, 8.846, 14.496], [8.317, 8.295, 10.337], [7.382, 9.428, 12.604], [8.18, 1.117, 6.141], [0.695, 7.567, 5.769], [9.844, 1.242, 8.15], [0.072, 10.287, 5.947], [0.232, 5.026, 5.298], [1.316, 9.445, 10.422], [2.716, 5.594, 5.712], [6.854, 4.629, 5.994], [5.634, 1.477, 6.36], [7.288, 1.22, 8.552], [5.607, 3.545, 10.706], [9.772, 1.103, 6.499], [8.497, 9.484, 11.436], [5.046, 8.304, 6.94], [3.22, 8.6, 8.67], [5.717, 6.188, 13.017], [7.774, 6.906, 9.712], [6.85, 6.189, 6.504], [1.718, 8.436, 9.251], [0.929, 5.877, 7.727], [10.278, 2.436, 5.7], [0.955, 9.792, 11.934], [7.044, 1.832, 7.056], [7.117, 8.223, 18.797], [3.148, 3.021, 20.808], [5.742, 1.217, 17.321], [1.899, 6.513, 22.394], [6.002, 4.767, 22.818], [6.223, 7.938, 15.158], [3.23, 10.146, 18.705], [0.752, 4.764, 22.821], [1.899, 3.015, 22.394], [4.503, 1.252, 19.145], [8.397, 3.014, 20.809], [6.986, 10.082, 16.933], [9.681, 2.766, 17.203], [9.811, 8.263, 21.29], [7.149, 3.015, 22.395], [3.159, 5.134, 14.312], [3.246, 3.117, 18.63], [0.755, 8.264, 22.815], [4.561, 8.267, 21.29], [5.676, 10.017, 21.005], [4.455, 4.698, 19.218], [7.034, 2.746, 14.214], [0.558, 4.546, 14.166], [0.754, 1.266, 22.817], [8.396, 6.518, 20.808], [9.646, 1.209, 19.172], [2.168, 4.595, 18.021], [3.231, 6.255, 18.522], [3.195, 4.769, 22.767], [8.413, 6.656, 18.611], [0.425, 6.512, 21.005], [4.041, 2.445, 16.887], [4.163, 8.292, 19.075], [1.65, 9.884, 17.538], [8.219, 9.968, 18.591], [9.652, 8.319, 19.128], [0.427, 3.016, 21.004], [3.146, 10.014, 20.807], [8.228, 4.293, 15.473], [9.812, 4.763, 21.291], [2.766, 10.286, 14.978], [7.142, 1.226, 18.841], [0.464, 1.109, 17.516], [0.96, 8.249, 15.304], [8.446, 1.269, 22.766], [1.898, 10.014, 22.392], [0.388, 8.294, 17.299], [1.122, 2.024, 15.774], [4.462, 10.116, 17.118], [9.812, 1.266, 21.291], [6.004, 1.265, 22.82], [7.148, 6.516, 22.393], [8.398, 2.875, 18.735], [3.196, 8.265, 22.765], [4.702, 6.311, 14.784], [3.196, 1.267, 22.76], [6.837, 3.226, 17.374], [8.443, 4.766, 22.763], [4.561, 4.767, 21.291], [9.108, 4.779, 19.097], [8.447, 8.266, 22.767], [8.396, 10.017, 20.809], [10.03, 3.261, 15.267], [5.675, 3.016, 21.006], [3.146, 6.516, 20.808], [6.004, 8.268, 22.817], [5.804, 4.483, 15.269], [0.423, 10.014, 21.005], [1.556, 7.24, 18.365], [4.564, 1.265, 21.289], [7.15, 10.016, 22.396], [5.675, 6.518, 21.003], [8.624, 8.18, 14.689], [3.159, 1.802, 15.069], [5.801, 1.437, 15.126], [9.652, 10.062, 17.084], [8.835, 2.019, 14.348], [5.64, 8.279, 17.271], [5.354, 9.841, 13.82], [9.233, 7.188, 16.793], [8.356, 6.52, 13.334], [3.637, 7.998, 14.377]]}, "structure_after_r2SCAN": {"cell_angstrom": [10.5, 10.5, 28.0], "elements": "Si O Si O Si O Si Si O O O Si O Si O O O Si O O O O Si O Si O O O O Si O O O O O O Si Si Si Si Si O O O O O Si O O O O O O O O O Si O O O Si Si O O O Si O Si O O Si Si O O Hf Hf O O Hf O Hf O O O O Hf Hf O Hf O Hf O O Hf O O O O O Hf O Hf O O O O Hf O O O O Hf O O Hf O O Hf Hf O O Hf O Hf Hf O Hf O O O Hf O O O Hf O O O O O O Hf Hf O La Lu O O O Lu La O O O", "tags": "0101000011111101111111011001100100101110100001111000001000010100110100101212211221211221122211122111212111112212111122111222121212212212221212221111111111", "positions_angstrom": [[3.743, 9.258, 7.277], [2.663, 2.905, 13.178], [0.996, 9.025, 6.435], [3.321, 2.198, 10.694], [5.669, 6.847, 7.443], [3.729, 0.395, 7.49], [1.188, 6.043, 6.116], [9.689, 3.949, 5.884], [8.855, 0.286, 10.5], [7.35, 5.637, 17.297], [7.451, 5.939, 10.907], [8.68, 1.39, 9.355], [4.088, 0.878, 12.899], [1.905, 5.375, 10.382], [6.398, 7.084, 8.868], [4.643, 6.373, 16.778], [2.412, 1.249, 18.672], [7.382, 5.734, 12.502], [0.502, 4.673, 9.86], [10.054, 9.356, 12.262], [7.579, 4.06, 12.497], [1.975, 5.23, 11.987], [3.985, 4.706, 6.237], [6.824, 1.787, 12.286], [2.913, 1.645, 12.141], [5.349, 4.508, 5.312], [6.988, 3.467, 7.145], [8.328, 2.779, 10.21], [1.487, 0.848, 12.133], [10.188, 5.199, 8.55], [9.614, 4.097, 7.512], [2.026, 8.87, 12.865], [8.946, 6.193, 8.835], [3.477, 3.138, 6.476], [1.743, 6.954, 9.963], [4.702, 2.614, 8.557], [2.151, 4.48, 13.412], [7.245, 4.319, 16.387], [4.241, 3.306, 9.941], [4.295, 1.884, 7.173], [7.088, 3.015, 11.268], [2.595, 9.152, 6.128], [4.532, 5.652, 7.488], [8.241, 4.316, 5.179], [0.747, 9.041, 8.046], [3.259, 4.618, 9.812], [2.532, 8.69, 14.407], [8.375, 8.309, 10.289], [7.545, 9.362, 12.603], [8.18, 1.117, 6.141], [0.695, 7.567, 5.769], [9.844, 1.242, 8.15], [0.072, 10.287, 5.947], [0.232, 5.026, 5.298], [1.405, 9.49, 10.401], [2.716, 5.594, 5.712], [6.854, 4.629, 5.994], [5.634, 1.477, 6.36], [7.288, 1.22, 8.552], [5.676, 3.578, 10.672], [9.772, 1.103, 6.499], [8.628, 9.462, 11.418], [5.046, 8.304, 6.94], [3.22, 8.6, 8.67], [5.902, 6.045, 13.004], [7.79, 6.919, 9.706], [6.85, 6.189, 6.504], [1.725, 8.432, 9.257], [0.929, 5.877, 7.727], [10.278, 2.436, 5.7], [1.101, 9.778, 11.939], [7.044, 1.832, 7.056], [7.588, 7.942, 18.775], [3.664, 2.725, 20.738], [6.181, 0.921, 17.243], [2.415, 6.217, 22.325], [6.518, 4.471, 22.748], [6.483, 7.744, 15.11], [3.678, 9.867, 18.639], [1.268, 4.468, 22.751], [2.415, 2.719, 22.324], [4.979, 0.958, 19.07], [8.913, 2.718, 20.739], [7.444, 9.77, 16.863], [10.027, 2.438, 17.101], [10.327, 7.967, 21.22], [7.665, 2.72, 22.325], [3.326, 5.058, 14.317], [3.73, 2.837, 18.578], [1.27, 7.968, 22.745], [5.077, 7.971, 21.22], [6.192, 9.721, 20.935], [4.949, 4.415, 19.146], [7.314, 2.535, 14.102], [0.752, 4.344, 14.177], [1.27, 0.97, 22.748], [8.912, 6.222, 20.738], [10.11, 0.941, 19.104], [2.618, 4.302, 18.018], [3.668, 5.968, 18.504], [3.711, 4.473, 22.697], [8.858, 6.363, 18.535], [0.941, 6.216, 20.935], [4.468, 2.164, 16.816], [4.63, 8.007, 19.026], [2.056, 9.592, 17.545], [8.681, 9.684, 18.54], [10.131, 8.019, 19.054], [0.943, 2.72, 20.934], [3.661, 9.719, 20.737], [8.52, 3.972, 15.39], [10.328, 4.467, 21.222], [3.147, 10.078, 14.948], [7.594, 0.929, 18.758], [0.898, 0.836, 17.456], [1.286, 8.072, 15.228], [8.962, 0.973, 22.696], [2.414, 9.718, 22.322], [0.816, 8.008, 17.233], [1.454, 1.741, 15.668], [4.895, 9.826, 17.05], [10.328, 0.97, 21.221], [6.519, 0.969, 22.75], [7.663, 6.22, 22.324], [8.811, 2.599, 18.667], [3.712, 7.97, 22.695], [4.947, 6.117, 14.768], [3.712, 0.971, 22.69], [7.195, 2.98, 17.353], [8.959, 4.471, 22.693], [5.077, 4.471, 21.221], [9.552, 4.488, 19.0], [8.963, 7.97, 22.697], [8.912, 9.721, 20.739], [10.309, 2.921, 15.169], [6.191, 2.72, 20.936], [3.662, 6.22, 20.738], [6.52, 7.972, 22.747], [6.095, 4.26, 15.224], [0.939, 9.718, 20.935], [2.002, 6.928, 18.246], [5.08, 0.97, 21.219], [7.666, 9.72, 22.326], [6.191, 6.222, 20.933], [8.862, 8.073, 14.73], [3.488, 1.634, 15.014], [6.18, 1.175, 15.051], [10.084, 9.794, 17.019], [9.102, 1.753, 14.166], [6.08, 7.987, 17.267], [5.538, 9.61, 13.796], [9.628, 6.942, 16.718], [8.56, 6.438, 13.307], [3.881, 7.789, 14.234]]}, "run_times": ["melt and quench of 2 cells with the learned potential PET-MAD, 64 runs (154 atoms): 2,233 to 4,545 s each on 4 vCPUs (AMD EPYC, Intel Xeon).", "r²SCAN relaxation, 128 runs (154 atoms): 103 to 852 s each on 16 vCPUs (AMD EPYC, Intel Xeon).", "HSE06 single point, 4 runs (154 atoms): 422 to 694 s each on 16 vCPUs (AMD EPYC)."]}